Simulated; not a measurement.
{"material": "amorphous SiO₂/largely crystalline HfO₂ with an oxide layer of 75% Ta and 25% Zr", "family": "dipole layers between amorphous silica and largely crystalline hafnia", "design": {"dopant": "Zr", "codopant": "Ta", "share": 75}, "added_cations_1e14_per_cm2": {"Ta": 5.44, "Zr": 1.81}, "method": "Learned potentials made this structure. NEP89 quenched the two films, and PET-MAD relaxed them, and then, with every mass set to 25 u, melted the middle of the stack at 5000 K, held it at 3200 K for 4.5 ps, cooled it to 1400 K in 9 ps and then to 100 K, and relaxed it. r²SCAN at 500 eV (PAW, Γ point, dipole correction) then relaxed it for up to 12 steps, towards 0.12 eV/Å. Atoms tagged 0 stayed where the potentials put them, and those tagged 2 moved as one body. The undoped stacks' and crystalline oxides' values were calculated beforehand in the DFT code, with the same PAW files. A threshold shift is the vacuum step of a blank, which is the same stack with a layer of HfO₂, less this stack's.", "check_against_measurements": "This method missed its check: for six elements, differences between mean shifts were 0.32 V off, where 0.25 was allowed and predicting no change gives 0.44. That supports a large change's direction, and not its size. The other quantities are unchecked. No measured shift was compared for Zr.", "limits": "There is no silicon channel, gate metal or fixed charge, and the layer was put at the interface by hand. The potentials have no explicit long-range electrostatics. PET-MAD's energies favour large dipoles more than r²SCAN's do, so it probably exaggerates differences between layers. The slab's free faces can set its gap. The melt's height is fixed by an assumed volume for each oxide, which the added thickness mostly repeats.", "note": "This is one small glass. Its step scatters from glass to glass by 0.6 to 1.2 V, depending on the layer, so only the mean of many is a prediction. A state's shares are as the DFT code divides it among the atoms, and another division would give other shares.", "zero_of_the_shifts": "The blank only adds HfO₂ to HfO₂, which should shift nothing, yet its vacuum step lies 0.26 ± 0.05 V from that of the stack with no layer, for an unknown cause. So the zero of these shifts is unsure by about that much, and those from the blank were mostly more negative than the measured ones. This layer's mean shift is negative from the blank and positive from the stack with no layer, so the calculation doesn't show which way it moves a threshold.", "threshold_shift_of_all_cells_V": {"mean": -0.092, "standard_error": 0.071, "cells": 126, "mean_from_the_stack_with_no_layer": 0.18}, "r2SCAN": {"vacuum_step_hafnia_less_silica_eV": -1.402, "slab_gap_eV": 3.796, "highest_filled_state_shares": {"O": 0.94, "Si": 0.0, "Hf": 0.05, "Zr": 0.0, "Ta": 0.0}, "lowest_empty_state_shares": {"O": 0.34, "Si": 0.01, "Hf": 0.02, "Zr": 0.06, "Ta": 0.57}, "threshold_shift_V": 0.032, "largest_force_left_eV_per_angstrom": 0.093, "dopants": {"Ta": {"effective_coordination_number": 4.73, "oxygen_bond_angstrom": 1.92, "share_of_its_oxygens_on_Si": 0.2, "share_of_its_oxygens_on_Hf": 0.56}, "Zr": {"effective_coordination_number": 4.7, "oxygen_bond_angstrom": 2.06, "share_of_its_oxygens_on_Si": 0.5, "share_of_its_oxygens_on_Hf": 0.4}}, "Si_O_Si_bridges": 42, "oxygens_on_one_Si": 12, "O_O_bonds": 0}, "structure_from_the_learned_potentials": {"cell_angstrom": [10.5, 10.5, 30.0], "elements": "O O Si O O O O Si Si O O Si O O O Si O O Si Si Si O O Si O O O Si O O Si Si O O O O O Si Si O O O Si Si O O Si O O Si O O O O O O O O O Si O Si Si O O O O Si Si O O Si Hf O O O Hf Hf O O O Hf O Hf O Hf Hf O O Hf Hf O O O O Hf O O O O Hf Hf O Hf Hf O O O O O O O O O Hf Hf Hf Hf O O O O O Hf O O Hf O O O O Hf O O O Hf Hf O O O Hf O O O O Zr Ta O O O O O O O O O O Ta O O O O O O O Ta Ta Zr Ta O Ta", "tags": "100010111010110001101101111100110011101101010001000101011110010100001000112212121111212222222122211212122112112211121222122111111112122211221221111111111111111111111111111", "positions_angstrom": [[9.676, 2.881, 10.518], [0.514, 7.755, 8.268], [7.578, 5.099, 6.306], [5.448, 2.96, 7.661], [10.434, 0.608, 11.458], [6.96, 9.418, 6.089], [10.2, 8.56, 11.209], [8.533, 3.19, 11.636], [2.607, 0.568, 9.714], [1.35, 4.02, 5.722], [1.1, 9.555, 13.241], [0.034, 3.964, 6.706], [1.335, 1.572, 9.59], [2.349, 1.318, 13.747], [3.249, 5.728, 5.952], [6.077, 6.374, 8.56], [7.47, 6.648, 5.733], [9.915, 6.239, 10.091], [10.316, 1.471, 10.107], [3.808, 7.034, 6.716], [5.726, 3.007, 10.946], [7.207, 3.66, 10.824], [5.039, 7.69, 5.888], [7.681, 0.315, 12.626], [1.173, 6.566, 12.073], [7.49, 10.221, 11.095], [5.74, 1.428, 10.619], [6.932, 3.287, 15.722], [6.71, 7.757, 7.993], [0.316, 5.029, 7.898], [6.303, 0.046, 10.006], [2.564, 10.442, 12.929], [4.504, 6.445, 8.091], [2.979, 3.756, 7.793], [9.122, 4.28, 12.64], [2.784, 0.149, 11.308], [9.118, 6.764, 12.71], [4.164, 3.02, 8.618], [10.182, 6.966, 11.517], [8.953, 9.911, 13.211], [4.05, 3.232, 5.47], [1.97, 5.938, 9.71], [5.555, 2.891, 6.054], [10.255, 9.753, 12.266], [9.461, 0.794, 8.9], [3.743, 1.508, 9.026], [9.966, 0.881, 7.371], [5.294, 9.264, 10.125], [0.534, 10.145, 7.058], [2.902, 4.169, 6.202], [2.411, 9.718, 8.798], [5.996, 6.625, 10.172], [6.595, 4.036, 5.542], [5.213, 3.13, 12.44], [0.008, 2.388, 7.094], [6.505, 0.24, 13.7], [5.679, 8.009, 12.445], [3.271, 5.097, 12.178], [3.576, 7.45, 11.067], [0.559, 6.25, 8.909], [9.084, 4.483, 6.141], [5.155, 7.834, 10.912], [1.488, 8.949, 7.712], [4.691, 3.775, 9.944], [8.576, 0.774, 6.561], [6.12, 1.372, 5.879], [6.996, 5.216, 7.842], [7.029, 0.372, 6.815], [2.544, 6.185, 11.235], [2.605, 8.134, 6.826], [6.599, 0.377, 8.44], [6.583, 7.89, 6.369], [4.085, 0.315, 20.416], [5.262, 9.305, 20.048], [6.467, 5.615, 24.522], [1.548, 0.367, 22.716], [3.99, 3.644, 20.405], [2.659, 9.114, 22.998], [2.572, 3.722, 18.902], [9.325, 3.866, 22.518], [2.84, 2.057, 20.935], [1.851, 5.731, 19.104], [8.226, 0.969, 18.663], [9.361, 0.402, 20.303], [4.025, 2.117, 24.487], [9.273, 0.624, 16.926], [0.073, 0.364, 24.104], [4.078, 0.368, 22.522], [9.274, 2.117, 24.478], [2.662, 2.117, 23.007], [7.909, 5.615, 22.994], [9.272, 5.62, 24.474], [6.468, 9.11, 24.523], [8.176, 2.143, 20.94], [1.216, 2.115, 24.53], [5.324, 0.362, 24.107], [4.076, 3.864, 22.523], [2.779, 9.113, 20.896], [5.318, 1.881, 20.212], [6.794, 3.863, 22.716], [4.365, 7.598, 20.417], [5.322, 7.362, 24.101], [8.16, 9.188, 20.814], [5.323, 3.863, 24.108], [7.911, 2.114, 23.0], [0.387, 4.861, 20.173], [1.754, 8.887, 16.835], [1.545, 3.865, 22.717], [5.613, 4.129, 19.361], [8.332, 3.882, 18.981], [9.323, 7.364, 22.511], [6.795, 0.364, 22.713], [3.121, 5.563, 20.786], [3.041, 6.983, 14.738], [6.653, 2.347, 18.747], [0.07, 3.865, 24.106], [6.962, 5.556, 18.796], [2.659, 5.617, 23.001], [1.215, 5.618, 24.524], [9.327, 0.369, 22.516], [3.021, 7.444, 18.916], [4.073, 7.362, 22.517], [6.468, 2.111, 24.527], [9.286, 7.58, 20.329], [0.074, 2.342, 17.005], [0.07, 2.207, 20.046], [1.55, 1.932, 18.465], [8.371, 5.668, 20.779], [5.6, 1.274, 17.465], [6.745, 3.873, 17.202], [2.584, 1.851, 16.699], [0.07, 7.364, 24.098], [2.707, 0.304, 18.922], [1.542, 7.365, 22.706], [4.025, 9.113, 24.473], [7.909, 9.114, 22.993], [1.4, 2.254, 15.321], [5.929, 6.55, 20.092], [6.793, 7.364, 22.705], [1.217, 9.112, 24.523], [1.571, 9.036, 19.098], [9.274, 9.116, 24.468], [4.023, 5.618, 24.478], [7.433, 9.892, 16.639], [5.71, 8.629, 15.443], [6.049, 0.515, 15.68], [0.599, 8.991, 15.472], [8.158, 1.863, 12.488], [0.262, 0.431, 15.355], [0.458, 7.24, 19.161], [7.782, 1.833, 15.865], [0.104, 4.589, 14.868], [2.582, 4.072, 14.816], [3.631, 9.437, 13.631], [1.712, 5.654, 17.062], [8.251, 6.858, 15.351], [5.296, 5.979, 14.143], [9.434, 3.752, 20.477], [9.575, 8.957, 16.498], [8.31, 7.343, 18.442], [0.12, 9.256, 20.527], [0.152, 0.128, 18.443], [5.524, 2.819, 15.058], [7.72, 4.345, 14.793], [6.233, 6.694, 17.25], [4.736, 7.82, 14.092], [1.699, 5.776, 15.273], [4.37, 4.282, 13.721], [9.084, 5.483, 14.158], [0.34, 7.141, 14.844], [7.534, 7.895, 16.709]]}, "structure_after_r2SCAN": {"cell_angstrom": [10.5, 10.5, 30.0], "elements": "O O Si O O O O Si Si O O Si O O O Si O O Si Si Si O O Si O O O Si O O Si Si O O O O O Si Si O O O Si Si O O Si O O Si O O O O O O O O O Si O Si Si O O O O Si Si O O Si Hf O O O Hf Hf O O O Hf O Hf O Hf Hf O O Hf Hf O O O O Hf O O O O Hf Hf O Hf Hf O O O O O O O O O Hf Hf Hf Hf O O O O O Hf O O Hf O O O O Hf O O O Hf Hf O O O Hf O O O O Zr Ta O O O O O O O O O O Ta O O O O O O O Ta Ta Zr Ta O Ta", "tags": "100010111010110001101101111100110011101101010001000101011110010100001000112212121111212222222122211212122112112211121222122111111112122211221221111111111111111111111111111", "positions_angstrom": [[9.729, 2.969, 10.441], [0.514, 7.755, 8.268], [7.578, 5.099, 6.306], [5.448, 2.96, 7.661], [10.458, 0.702, 11.407], [6.96, 9.418, 6.089], [10.307, 8.628, 11.14], [8.535, 3.25, 11.519], [2.59, 0.592, 9.672], [1.35, 4.02, 5.722], [1.128, 9.719, 13.176], [0.034, 3.964, 6.706], [1.335, 1.607, 9.494], [2.298, 1.547, 13.614], [3.249, 5.728, 5.952], [6.077, 6.374, 8.56], [7.47, 6.648, 5.733], [9.902, 6.268, 10.061], [10.333, 1.541, 10.048], [3.808, 7.034, 6.716], [5.741, 3.041, 10.909], [7.226, 3.636, 10.647], [5.039, 7.69, 5.888], [7.708, 0.383, 12.574], [1.134, 6.574, 12.059], [7.485, 10.248, 11.064], [5.709, 1.446, 10.639], [6.741, 3.481, 15.588], [6.71, 7.757, 7.993], [0.316, 5.029, 7.898], [6.281, 0.074, 10.002], [2.56, 10.641, 12.877], [4.504, 6.445, 8.091], [2.979, 3.756, 7.793], [9.015, 4.395, 12.515], [2.775, 0.236, 11.259], [8.996, 6.904, 12.543], [4.164, 3.02, 8.618], [10.166, 7.039, 11.458], [8.988, 9.954, 13.129], [4.05, 3.232, 5.47], [1.973, 5.978, 9.68], [5.555, 2.891, 6.054], [10.294, 9.836, 12.183], [9.461, 0.794, 8.9], [3.743, 1.508, 9.026], [9.966, 0.881, 7.371], [5.264, 9.293, 10.077], [0.534, 10.145, 7.058], [2.902, 4.169, 6.202], [2.411, 9.718, 8.798], [5.965, 6.643, 10.17], [6.595, 4.036, 5.542], [5.323, 3.297, 12.41], [0.008, 2.388, 7.094], [6.542, 0.363, 13.653], [5.675, 8.115, 12.391], [3.241, 5.087, 12.039], [3.549, 7.505, 11.086], [0.559, 6.25, 8.909], [9.084, 4.483, 6.141], [5.132, 7.876, 10.877], [1.488, 8.949, 7.712], [4.675, 3.79, 9.929], [8.576, 0.774, 6.561], [6.12, 1.372, 5.879], [6.996, 5.216, 7.842], [7.029, 0.372, 6.815], [2.518, 6.232, 11.198], [2.605, 8.134, 6.826], [6.599, 0.377, 8.44], [6.583, 7.89, 6.369], [3.897, 0.655, 20.145], [5.071, 9.648, 19.814], [6.237, 5.982, 24.244], [1.318, 0.734, 22.438], [3.796, 3.998, 20.142], [2.429, 9.481, 22.72], [2.41, 4.092, 18.626], [9.095, 4.232, 22.24], [2.61, 2.415, 20.634], [1.675, 6.094, 18.822], [8.085, 1.28, 18.435], [9.192, 0.734, 20.059], [3.794, 2.484, 24.208], [9.112, 0.914, 16.713], [-0.158, 0.73, 23.825], [3.848, 0.734, 22.244], [9.043, 2.483, 24.199], [2.432, 2.483, 22.729], [7.679, 5.981, 22.716], [9.042, 5.986, 24.195], [6.238, 9.477, 24.244], [7.916, 2.519, 20.638], [0.986, 2.482, 24.252], [5.093, 0.728, 23.829], [3.845, 4.231, 22.245], [2.574, 9.471, 20.629], [5.103, 2.23, 20.021], [6.564, 4.229, 22.437], [4.17, 7.943, 20.156], [5.092, 7.729, 23.822], [7.965, 9.541, 20.542], [5.093, 4.23, 23.83], [7.68, 2.481, 22.722], [0.208, 5.223, 19.908], [1.627, 9.234, 16.634], [1.315, 4.232, 22.439], [5.51, 4.446, 19.248], [8.225, 4.23, 18.682], [9.092, 7.73, 22.233], [6.565, 0.73, 22.435], [2.917, 5.925, 20.519], [2.898, 7.275, 14.494], [6.523, 2.649, 18.631], [-0.16, 4.231, 23.828], [6.796, 5.864, 18.589], [2.429, 5.983, 22.722], [0.984, 5.984, 24.246], [9.096, 0.735, 22.237], [2.841, 7.794, 18.646], [3.843, 7.729, 22.238], [6.237, 2.478, 24.248], [9.1, 7.932, 20.074], [-0.073, 2.653, 16.792], [-0.124, 2.548, 19.836], [1.393, 2.275, 18.264], [8.161, 6.003, 20.515], [5.497, 1.494, 17.356], [6.509, 4.103, 17.04], [2.437, 2.185, 16.507], [-0.16, 7.731, 23.82], [2.54, 0.634, 18.65], [1.312, 7.732, 22.428], [3.795, 9.479, 24.195], [7.679, 9.48, 22.714], [1.248, 2.536, 15.131], [5.72, 6.901, 19.819], [6.563, 7.731, 22.427], [0.986, 9.478, 24.244], [1.389, 9.377, 18.85], [9.044, 9.482, 24.19], [3.793, 5.984, 24.2], [7.288, 10.155, 16.495], [5.605, 8.821, 15.356], [5.848, 0.722, 15.569], [0.448, 9.288, 15.294], [8.22, 1.916, 12.385], [0.1, 0.727, 15.144], [0.276, 7.587, 18.901], [7.63, 2.082, 15.701], [-0.107, 4.885, 14.751], [2.386, 4.328, 14.592], [3.683, 9.713, 13.58], [1.58, 6.003, 16.785], [8.129, 7.101, 15.151], [5.114, 6.12, 14.076], [9.265, 4.113, 20.211], [9.423, 9.233, 16.322], [8.138, 7.663, 18.232], [-0.073, 9.586, 20.29], [-0.003, 0.466, 18.233], [5.331, 2.934, 14.973], [7.456, 4.546, 14.61], [6.113, 6.916, 17.006], [4.653, 7.995, 13.992], [1.535, 6.076, 14.999], [4.277, 4.378, 13.633], [8.857, 5.65, 14.0], [0.221, 7.467, 14.633], [7.388, 8.169, 16.49]]}, "run_times": ["melt and quench of 2 cells with the learned potential PET-MAD, 64 runs (171 atoms): 2,105 to 7,622 s each on 4 vCPUs (AMD EPYC, Intel Xeon).", "r²SCAN relaxation, 127 runs (171 atoms): 131 to 678 s each on 16 vCPUs (AMD EPYC, Intel Xeon).", "HSE06 single point, 4 runs (171 atoms): 549 to 724 s each on 16 vCPUs (AMD EPYC)."]}